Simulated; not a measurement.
{"formula": "La3GaO", "space_group": "P4/mmm", "property": "electric field gradients and quadrupole couplings", "method": {"name": "r²SCAN", "program": "dft", "known_error": "In our tests on 74 crystals, 83 quadrupole couplings of various elements lay typically 10% from the measured ones, and within 25% four times in five, though small ones can be far off."}, "notes": ["The gradients are for atoms at rest. Vzz is the tensor's principal value of largest size. A coupling is the size of eQVzz/h, for the isotope's tabulated quadrupole moment Q (Stone, IAEA, INDC(NDS)-0833, 2021). A site's number counts its element's sites in the structure's order."], "caution": "Some of these results are doubtful; see the notes after them.", "values": {"sites": {"La1": {"Vzz_1e21_V_per_m2": 16.3, "asymmetry": 0.0, "isotope": "139La", "quadrupole_coupling_size_MHz": 81.3, "highest_NQR_line_MHz": 17.4}, "La2": {"Vzz_1e21_V_per_m2": -3.89, "asymmetry": 0.0, "isotope": "139La", "quadrupole_coupling_size_MHz": 19.4, "highest_NQR_line_MHz": 4.15}, "Ga": {"Vzz_1e21_V_per_m2": -0.9, "asymmetry": 0.0, "Vzz_axis": "along c", "isotope": "69Ga", "quadrupole_coupling_size_MHz": 3.73, "highest_NQR_line_MHz": 1.86}, "O": {"Vzz_1e21_V_per_m2": -2.11, "asymmetry": 0.0, "isotope": "17O", "quadrupole_coupling_size_MHz": 1.31, "highest_NQR_line_MHz": 0.392}}}, "structure": {"cell": {"a": 3.815, "c": 8.379}, "sites": [["La", "1a", 0, 0, 0], ["La", "2h", 0.5, 0.5, 0.2901], ["Ga", "1b", 0, 0, 0.5], ["O", "1c", 0.5, 0.5, 0]], "relaxed_in": "r²SCAN", "starting_structure": "a calculated one from the Alexandria database"}, "ground_state": {"method": "r²SCAN", "program": "dft", "energy_above_hull_meV_per_atom": 103, "magnetic_order": "none"}, "notes_on_the_results": {"notes": ["By Löwdin's projections, Ga's p orbital along the axis of Vzz holds 0.78 electrons, and the two across it 0.69 each on average. These counts move charge from anions to cations, so they compare only between sites with like neighbours, and to about 0.03 electron. In our tests an imbalance of under 0.2 electron followed the gradient poorly.", "At La1, La2 and O, a coarser mesh of k-points may change the gradient by up to a quarter, or by 0.04 × 10²¹ V/m² where it is small.", "The remaining notes are on the crystal's structure and ground state.", "Another structure of this formula, one built by analogy with a form of La₃AlO, in space group Pm-3m, lies 96 meV per atom below the crystal."]}, "run_times": {"this_property": ["r²SCAN single point with electric field gradients, 2 runs (5 atoms): 26 s (1,440 k-points) and 44 s (3,150 k-points) on 4 vCPUs (Intel Xeon).", "r²SCAN single point (5 atoms, 648 k-points): 16 s on 4 vCPUs (Intel Xeon).", "Together these used 5.7 vCPU-minutes."]}}